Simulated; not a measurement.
{"step": "SiH2I2* → SiHI2* + H*", "covered_by": "Si*, 14 in the cell, or 13.4 a nm²", "face": "δ-Ni₂Si(100)", "about": "Part of a network of reactions for the thermal atomic layer deposition of Ni2Si on itself. The slab was cut from the crystal at rev-vdW-DF2's lattice (a = 5.016, b = 3.715, c = 7.040 Å), and is 6.9 Å thick, with its lowest 44% of atoms held and Ni outermost. In rev-vdW-DF2 it had the lowest surface energy, by only 1 to 3%, of 57 endings of 9 low-index faces that aren't polar, each in its smallest cell, at chemical potentials midway between those of the film's equilibria with its two neighbouring solids. In rev-vdW-DF2's tests of this slab with Cl, CO and an adatom, a finer k-mesh than the energies' moved an energy of adsorption by up to 0.007 eV (0.5%), a wider cell (where the site was the same) by 0.009 eV (0.7%), and more held layers by 0.07 eV (5.0%), where the percentages are of those energies' mean size. The film is taken to be this form of the crystal, though it may grow in another, or be amorphous.", "method": "Plane-wave PAW DFT in our DFT code. rev-vdW-DF2 made the structures and vibrations, from starts that learned potentials proposed, and r²SCAN+rVV10, optB88-vdW and RPBE are single points on those structures. optB88-vdW is close kin to rev-vdW-DF2, so their agreement shows little. RPBE has no dispersion, so it binds large fragments too weakly, to the slab and to each other. A star marks what is adsorbed. Energies are electronic, with no zero-point energy unless they say so. PET-MAD ran with D3 dispersion. The slab is Ni48Si24, with its lowest 32 atoms held, in a cell of 1.05 nm² by 27.5 Å, with a dipole correction. Its k-mesh is 2×2 shifted for structures and 3×3 for energies, which are extrapolated from a Gaussian smearing of 0.2 eV. Each energy had a search for lower electronic states. rev-vdW-DF2's also tested for a magnet, and the other methods have spin only where it found one. In a bond or a structure the slab's atoms are marked (s) and the layer's (l), and z is from the slab's highest atom under the layer alone. Atoms count as bonded within 1.22 times the sum of their covalent radii plus 0.1 Å, and hollows of different stacking aren't told apart. Wavenumbers are with the slab held still, so by the reduced mass the stretch of a bond to one of its atoms is too low, by up to about half where that atom is much the lighter. The layer is held still too, so the stretch of a heavy atom's bond to one of its light atoms can be several times too low. The layer serves as the surface. Its atoms stay near their places in the lowest arrangement found in which all touch the slab, and none of the slab's moves by over about 1.8 Å. Each energy is taken against that layer alone. Whatever the equation names is added to the whole layer. Whether such a layer would form, or last at a process's temperature, isn't tested here. Each reactant and product is at its lowest found, in a cell of its own with the whole layer. But SiH2I2* was sought by landing the free molecule, so a lower form may lie behind a barrier. A path may pass through such a form, and the values still count from the given one.", "the_layer_alone_in_rev-vdW-DF2": {"copies_by_their_bonds": {"Si to 2 Ni": 4, "Si to 3 Ni and 2 Si": 4, "Si to 2 Ni and 1 Si": 2, "Si to 3 Ni and 1 Si": 2, "Si to 1 Ni": 2}, "contacts_of_bonding_length_between_copies": {"Si–Si": 18}}, "search": "The learned potential PET-MAD began 18 scans and 40 guesses with the bonds half made, and refined the lowest. DFT tried 2 of its lowest paths, and a lower one may exist. Moves between sites are taken to be faster than the step.", "known_errors": ["Against 15 barriers of small molecules on Ru, Rh, Ir and NiAl, derived from measurements (three are those of functionals that match molecular beams, one of them RPBE), the mean absolute error was 0.41 eV (46% of the mean size) in rev-vdW-DF2, 0.50 (55%) in r²SCAN+rVV10, 0.35 (39%) in optB88-vdW and 0.16 (18%) in RPBE. On average rev-vdW-DF2 put the 7 from the gas 0.56 eV (77%) too low, the 5 splittings on the surface 0.29 eV (31%) too low and the 3 recombinations 0.28 eV (22%) too high. In rev-vdW-DF2, 29 differences between them of over 0.2 eV (0.87 on average) were 58% off, and 86% had the right sign. So rev-vdW-DF2 missed our pass mark (0.2 eV and 25%, with differences under 50% off and 85% right in sign). RPBE met it. Trends between faces are barely tested. No measured case had a halogen, a precursor or a large ligand, or was on Mo or a silicide.", "That check is of clean faces. Among spectators only two values were checked, water's binding among O on Ru and CO's barrier to burning among O on Rh (with 0.44 of a layer, against the measured 0.5), and the mean absolute error was 0.18 eV (20% of the mean size) in rev-vdW-DF2, 0.33 (37%) in r²SCAN+rVV10, 0.18 (21%) in optB88-vdW and 0.27 (30%) in RPBE. These are too few for a pass.", "A lower arrangement may exist. A fragment that is no step's reactant has seldom had such a start.", "Of 161 random states and tops on covered faces, a search twice as long from another seed found one lower by over 0.1 eV for 29 (18%), by 1.12 eV at most, and only a higher one for 25. It found one for 1 of the 2 that had none.", "In 14 random cases with no spin in the narrower cells, VASP's r²SCAN+rVV10 gave the saddles' heights over their two ends within 0.008 eV of this program's on average (1.0% of their mean size), and 0.04 eV at worst."], "outcome": "The top is a saddle that was converged on DFT's forces, with a negative curvature along its mode. DFT relaxations from its two sides gave the structures before and after it. Those could stop at 0.05 eV/Å, so either may be a shelf and no true minimum.", "top_above_the_reactants_eV": {"covered": {"rev-vdW-DF2": 0.4, "r²SCAN+rVV10": 0.34, "optB88-vdW": 0.53, "RPBE": 0.46, "range": "0.19 eV, 44% of their mean size (0.19 eV without RPBE)"}, "clean": {"rev-vdW-DF2": 0.17, "r²SCAN+rVV10": 0.1, "optB88-vdW": 0.24, "RPBE": -0.07}}, "top_above_the_free_molecule_eV": {"covered": {"rev-vdW-DF2": -0.23, "r²SCAN+rVV10": -0.3, "optB88-vdW": -0.21, "RPBE": 0.75, "range": "1.05 eV, 282% of their mean size (0.09 eV without RPBE)", "signs": "differ, but only by RPBE's"}, "clean": {"rev-vdW-DF2": -2.46, "r²SCAN+rVV10": -2.76, "optB88-vdW": -2.28, "RPBE": -1.42}}, "top_above_the_products_eV": {"covered": {"rev-vdW-DF2": 1.84, "r²SCAN+rVV10": 2.28, "optB88-vdW": 1.85, "RPBE": 1.93, "range": "0.44 eV, 22% of their mean size (0.44 eV without RPBE)"}, "clean": {"rev-vdW-DF2": 0.45, "r²SCAN+rVV10": 0.55, "optB88-vdW": 0.4, "RPBE": 0.3}}, "reaction_energy_eV": {"covered": {"rev-vdW-DF2": -1.43, "r²SCAN+rVV10": -1.94, "optB88-vdW": -1.32, "RPBE": -1.47, "range": "0.62 eV, 40% of their mean size (0.62 eV without RPBE)", "signs": "agree"}}, "rise_of_the_top_from_the_clean_face_eV": {"rev-vdW-DF2": 2.23, "r²SCAN+rVV10": 2.46, "optB88-vdW": 2.08, "RPBE": 2.17, "range": "0.38 eV, 17% of their mean size (0.38 eV without RPBE)", "signs": "agree"}, "rates": {"about": "By transition-state theory, at kT/h over the highest in free energy of the top and the two sides, with no tunnelling, diffusion or count of equivalent paths. Where two fragments meet, a constant is per site, and is to be multiplied by both coverages. The adsorbate's atoms vibrate harmonically on a rigid slab, with imaginary modes and those under 50 cm⁻¹ raised to that, which understates the entropy of what is loosely bound. They leave out the layer's own vibrations and the entropy of its arrangements.", "°C": [200, 300, 400], "forward": {"rev-vdW-DF2_zero_point_change_to_the_top_eV": -0.11, "rev-vdW-DF2_prefactor_over_the_top_at_300_°C_per_s": "2.7e+12", "log10_rate_constant_per_s": {"rev-vdW-DF2": [9.3, 9.8, 10.3], "r²SCAN+rVV10": [9.9, 10.4, 10.8], "optB88-vdW": [7.9, 8.7, 9.3], "RPBE": [8.6, 9.3, 9.8], "range": [2.0, 1.7, 1.5], "range_without_RPBE": [2.0, 1.7, 1.5]}}, "backward": {"rev-vdW-DF2_zero_point_change_to_the_top_eV": -0.09, "rev-vdW-DF2_prefactor_over_the_top_at_300_°C_per_s": "9.0e+12", "log10_rate_constant_per_s": {"rev-vdW-DF2": [-5.7, -2.4, 0.0], "r²SCAN+rVV10": [-10.3, -6.2, -3.3], "optB88-vdW": [-5.8, -2.4, -0.1], "RPBE": [-6.6, -3.2, -0.7], "range": [4.6, 3.8, 3.3], "range_without_RPBE": [4.6, 3.8, 3.3]}}, "from_the_gas": {"about": "Of an ideal gas that is trapped at every collision, and then either leaves or takes this step, on 15 sites a nm².", "collisions_per_site_and_s_at_10_Pa": [4800.0, 4400.0, 4000.0], "log10_chance_per_collision": {"rev-vdW-DF2": [-1.5, -1.8, -2.0], "r²SCAN+rVV10": [-0.8, -1.2, -1.5], "optB88-vdW": [-1.7, -2.0, -2.2], "RPBE": [-11.9, -10.5, -9.4], "range": [11.1, 9.3, 7.9], "range_without_RPBE": [0.9, 0.8, 0.7]}}}, "in_rev-vdW-DF2": {"apart": {"SiH2I2*": "no bond to the slab", "H*": "H to 1 Si", "SiHI2*": "Si to 1 Si"}, "along_the_path": {"before": {"eV_against_the_top_on_the_structures_mesh": -0.34, "parting_Si2–H4_Å": 1.49, "bonded": "no bond to the slab"}, "top": {"eV_against_the_top_on_the_structures_mesh": 0.0, "parting_Si2–H4_Å": 1.7, "bonded": "H to 1 Si"}, "after": {"eV_against_the_top_on_the_structures_mesh": -0.82, "parting_Si2–H4_Å": 3.24, "bonded": "Si to 1 Si; H to 1 Si"}}, "at_the_top": {"bonds_to_the_slab_Å": {"H4–Si(l)": [1.7]}, "own_bonds_Å": {"I1–Si2": 2.48, "Si2–H3": 1.51, "Si2–H4": 1.7, "Si2–I5": 2.5}, "bader_charge_e": -0.29, "bader_charges_e": {"I1": -0.46, "Si2": 1.69, "H3": -0.6, "H4": -0.51, "I5": -0.41}, "work_function_eV": {"the_layer_alone": 4.92, "with_it": 4.81}, "wavenumbers_cm-1": "218i 10 22 34 45 59 112 172 333 383 563 645 769 1193 1958", "structure_Å": "I1 0.00 0.00 5.26; Si2 1.20 -1.14 3.42; H3 2.20 -0.11 2.94; H4 -0.19 -1.88 2.77; I5 2.53 -3.09 4.25; Si(l) -0.66 -2.90 1.49"}}, "notes": ["SiH2I2* is bound differently on the clean face (I to 1 Ni; Si to 2 Ni; H to 1 Ni; I to 2 Ni), so the two faces' values are of unlike states.", "SiH2I2* is taken as it lands from the gas, with no full bond from its Si to the slab. A form with one may be much lower, and may be the one in which it lands on another face.", "The two faces' tops are bound in unlike ways, so their difference includes a change of path.", "Where a top lies below the reactants or the products, the barrier is only the rise to the higher of those.", "In RPBE the reactant lies above the free molecule at this structure, so barriers and rates from that state mean little there."], "doubts": ["Some of these results are doubtful; see the notes after them."], "notes_on_the_results": {"doubts": ["In rev-vdW-DF2 2 of 5 starts of SiH2I2* on the clean face didn't stay as they were. The lowest of those became SiHI2* + H*, 0.02 eV below the given state, which may be short-lived.", "On PET-MAD 56 of 112 starts of SiH2I2* on the clean face broke up, so it may split as it lands. Its state is only the lowest that stayed whole.", "H* moves an atom of the slab or the layer by 0.86 Å, so it doesn't simply lie on the face as that was cut.", "SiHI2* moves an atom of the slab or the layer by 0.83 Å, so it doesn't simply lie on the face as that was cut.", "In rev-vdW-DF2 1 of 6 starts of SiHI2* on the clean face didn't stay as they were. The lowest of those became SiHI* + I*, 0.05 eV below the given state, which may be short-lived.", "The top moves an atom of the slab or the layer by 0.78 Å, so it doesn't simply lie on the face as that was cut."]}, "run_times": ["a search for a fragment's layers with the learned potential PET-MAD (97 atoms): 3,870 s on 16 vCPUs (AMD EPYC).", "anneals by molecular dynamics, and relaxations with a learned potential, and not DFT (86 atoms): 100 s on one shared H100.", "relaxations with a learned potential, and not DFT (86 atoms): 1 s on one shared H100.", "rev-vdW-DF2 relaxation of a slab in our DFT code, 5 runs (86 atoms): 56 to 94 s each on 16 vCPUs (AMD EPYC).", "rev-vdW-DF2 single point on a slab in our DFT code, with a search for lower electronic states, 4 runs (86 to 91 atoms): 29 to 314 s each on 16 vCPUs (AMD EPYC).", "a search for a fragment's poses with the learned potential PET-MAD (91 atoms): 871 s on 16 vCPUs (Intel Xeon).", "a search for a step's saddles with the learned potential PET-MAD (91 atoms): 1,337 s on 16 vCPUs (AMD EPYC).", "rev-vdW-DF2 search for a saddle and its ends in our DFT code, with the learned potential PET-MAD choosing the steps (91 atoms): 864 s on 16 vCPUs (AMD EPYC).", "r²SCAN+rVV10 single point on a slab in our DFT code, with a search for lower electronic states, 2 runs (86 to 91 atoms): 164 to 289 s each on 16 vCPUs (AMD EPYC, Intel Xeon).", "optB88-vdW single point on a slab in our DFT code, with a search for lower electronic states, 2 runs (86 to 91 atoms): 109 to 114 s each on 16 vCPUs (Intel Xeon).", "RPBE single point on a slab in our DFT code, with a search for lower electronic states, 2 runs (86 to 91 atoms): 41 to 68 s each on 16 vCPUs (AMD EPYC, Intel Xeon).", "rev-vdW-DF2 force constants of an adsorbate by finite differences in our DFT code (91 atoms): 548 s on 16 vCPUs (AMD EPYC)."]}